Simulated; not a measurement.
{"formula": "Na2Ti2Sb2O", "space_group": "I4/mmm", "property": "relaxed structure and ground state", "method": {"name": "r²SCAN0", "program": "dft", "in_general": "The crystal is relaxed with density functional theory in a plane-wave PAW code, using r²SCAN0, a hybrid of r²SCAN with a quarter of exact exchange, with spin. DFT starts from a learned potential's guess (PET-MAD or PET-OMat) where that lies near the starting structure, and from the starting structure too where the guess goes far. A few collinear magnetic orders are tried wherever a moment survives, and the relaxation keeps the starting symmetry unless such an order lowers it. All this is at 0 K, for perfectly ordered crystals, without zero-point energy, spin–orbit coupling, a Hubbard U or long-range dispersion forces. Here r²SCAN relaxes each crystal first and searches its magnetic orders. r²SCAN0 then relaxes it again on a coarser k-mesh, and its energy is corrected to the usual mesh by the change that r²SCAN shows between the two. In HSE06, where we tested it, that leaves an error of about 2 meV per atom in an insulator, and up to 20 in a metal. Where both functionals give a crystal no moments and a gap of over 0.15 eV, and r²SCAN shows that the coarser mesh displaces its structure, that is corrected in the same way."}, "notes": ["r²SCAN0 began from r²SCAN's result, and ran on a coarser k-mesh. Its energy is corrected to the usual mesh by the change that r²SCAN shows between the two, which in a metal leaves it uncertain by 5 to 20 meV per atom."], "caution": "Some of these results are doubtful; see the notes after them.", "structure": {"cell": {"a": 4.207, "c": 16.336}, "sites": [["Na", "4e", 0, 0, 0.1803], ["Ti", "4c", 0, 0.5, 0], ["Sb", "4e", 0, 0, 0.3792], ["O", "2a", 0, 0, 0]], "relaxed_in": "r²SCAN0", "starting_structure": "a measured one from the Crystallography Open Database", "before_relaxation": {"space_group": "I4/mmm", "cell": {"a": 4.153, "c": 16.56}, "sites": [["Na", "4e", 0, 0, 0.1812], ["Ti", "4c", 0, 0.5, 0], ["Sb", "4e", 0, 0, 0.3785], ["O", "2a", 0, 0, 0]]}}, "values": {"volume_Å3_per_atom": 20.65, "density_g_per_cm3": 4.61, "formation_energy_eV_per_atom": -1.346, "band_gap_eV": 0.0, "magnetic_order": "ferromagnetic", "net_spin_moment_μB_per_formula_unit": 2.0, "largest_atomic_spin_moment_μB": 0.79}, "measured": ["Measured at an unlisted temperature: a = 4.153 Å and c = 16.560 Å (Ozawa et al., Journal of Solid State Chemistry 153, 275, 2000; COD 1521710). The relaxed volume is 1.2% larger. In the measured cell, the relaxed fractional coordinates put every atom within 0.02 Å of its measured place."], "notes_on_the_results": {"notes": ["Relaxed Na₂Ti₂Sb₂O: space group I4/mmm, 7 atoms in the primitive cell, 20.65 Å³ per atom, 4.61 g/cm³", "Neighbours: Na has 1 O at 2.95 Å and 5 Sb (4 at 3.13 and 1 at 3.25 Å). Ti has 2 O at 2.10 Å (180° apart), 4 Sb at 2.88 Å and 4 Ti at 2.97 Å. Sb has 4 Ti at 2.88 Å and 5 Na (4 at 3.13 and 1 at 3.25 Å). O has 4 Ti at 2.10 Å and 2 Na at 2.95 Å [OTi₄ square]. The shortest Na–Ti distance is 3.62 Å, Na–Na 3.75 Å and Sb–Sb 3.95 Å.", "Formation energy: −1.346 eV per atom, from bcc Na (space group Im-3m), ω-Ti (space group P6/mmm, ferrimagnetic in the lowest state that our search found in r²SCAN0, unlike the real metal; r²SCAN0 puts this form 99 meV per atom lower than hcp Ti), rhombohedral Sb (space group R-3m) and O₂ molecules.", "Magnetism: undecided, since r²SCAN0 can't rank its best parallel and opposed orders. The results here are for the one that is ferromagnetic, with a net moment of 2.00 μB per formula unit (μ₀M = 0.161 T). The pairs that O bridges at over 140° are Ti–O–Ti at 4.21 Å (180°). The moments within atomic spheres, whose radii are about 0.4 of each atom's shortest bond and so grow with it, are Ti 0.79, Sb −0.11, O −0.06 μB. r²SCAN searched the magnetic orders from nine collinear starts, and its best with opposed spins was then relaxed in r²SCAN0 too. In r²SCAN0 that lies 15.6 meV per Ti above parallel spins, give or take 70 on these k-meshes, which is too little to rank them. In r²SCAN itself, the best order with opposed spins lies 24 meV per Ti below parallel spins.", "r²SCAN had relaxed the crystal to 20.48 Å³ per atom.", "Band gap (r²SCAN0): none, so it is a metal. The run keeps the crystal's symmetry, so it would miss a gap that needs orbitals or charges to order."]}, "run_times": {"this_calculation": ["r²SCAN single point, 12 runs: from 6 s (7 atoms, 243 k-points, light settings) to 22 s (7 atoms, 576 k-points, spin-polarised) on 4 vCPUs, summing to 2.7 min.", "r²SCAN single point, 12 runs (spin-polarised): from 8 s (28 atoms, 18 k-points) to 71 s (28 atoms, 144 k-points) on 16 vCPUs, summing to 4.3 min.", "r²SCAN relaxation, 3 runs (spin-polarised): from 10 s (7 atoms, 243 k-points, 5 steps) to 36 s (28 atoms, 75 k-points, 5 steps) on 16 vCPUs (AMD EPYC), summing to 72 s.", "r²SCAN0 single point, 2 runs (28 atoms, 18 k-points, spin-polarised): 12 to 22 min each on 32 vCPUs (AMD EPYC).", "r²SCAN0 single point, 2 runs (7 atoms, 72 k-points, spin-polarised): 53 s to 2.8 min each on 16 vCPUs (AMD EPYC).", "PBEsol+U single point, 4 runs (spin-polarised): from 10 s (7 atoms, 25 k-points) to 28 s (28 atoms, 9 k-points) on 4 vCPUs (Intel Xeon), summing to 74 s.", "PBEsol+U search for the lowest filling of the orbitals, 2 runs (spin-polarised, light settings): 22 s (7 atoms, 25 k-points) and 3.0 min (28 atoms, 9 k-points) on 4 vCPUs (Intel Xeon).", "r²SCAN0 relaxation (7 atoms, 72 k-points, spin-polarised, 5 steps): 11 min on 16 vCPUs (Intel Xeon).", "r²SCAN0 relaxation (28 atoms, 18 k-points, spin-polarised, 5 steps): 16 min on 32 vCPUs (AMD EPYC).", "Together these used 33 vCPU-hours."]}}